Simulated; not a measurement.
{"formula": "Rh2Si", "space_group": "Pnma", "property": "phonon-limited electrical resistivity", "method": {"name": "Harmonic phonons and their coupling to the electrons by linear response in r²SCAN, without spin–orbit coupling, and then the Boltzmann equation, whose result our own script scales to the converged plasma energy", "program": "dft", "known_error": "In our tests it gave 0.35 to 1.6 times the measured resistivities of 37 compounds, and typically 0.85 times."}, "notes": ["The mesh of phonons stands for a supercell 12 Å wide. The electrons' smearing of 0.4 eV, with which the phonons were calculated, can hide a weak charge-density wave. For the sums over the Fermi surface, the phonons and their coupling were interpolated onto a much denser mesh.", "The resistivity that is given without an axis is the inverse of the conductivity's mean over directions, the mean free path is a mean too, and the plasma energy a root mean square.", "In our tests on 20 superconductors, λ in r²SCAN was typically 1.5 times the value inferred from experiment."], "caution": "Some of these results are doubtful; see the notes after them.", "values": {"resistivity_300K_microohm_cm": 53, "resistivity_by_axis_300K_microohm_cm": {"a": 60, "b": 63, "c": 42}, "resistivity_rise_300K_percent_per_K": 0.37, "resistivity_77K_microohm_cm": 7.9, "resistivity_of_8nm_wire_along_best_of_three_axes_300K_microohm_cm": 53, "current_weighted_mean_free_path_300K_nm": 3.1, "drude_lifetime_300K_fs": 9.4, "electronic_thermal_conductivity_by_wiedemann_franz_300K_W_per_m_K": 14, "plasma_energy_eV": 3.1, "plasma_energy_by_axis_eV": {"a": 3.0, "b": 2.9, "c": 3.5}, "root_mean_square_fermi_speed_1e6_m_per_s": 0.25, "states_of_both_spins_at_fermi_level_per_eV_per_atom": 0.78, "electron_phonon_coupling_lambda": 0.49, "transport_electron_phonon_coupling": 0.49, "phonon_energy_below_which_half_of_the_transport_coupling_lies_meV": 17, "phonon_energy_below_which_half_of_the_resistivity_at_77K_lies_meV": 15}, "structure": {"cell": {"a": 5.455, "b": 3.922, "c": 7.364}, "sites": [["Rh", "4c", 0.0269, 0.25, 0.1962], ["Rh", "4c", 0.1588, 0.25, 0.5697], ["Si", "4c", 0.2233, 0.25, 0.8935]], "relaxed_in": "r²SCAN", "starting_structure": "a calculated one from the Materials Project"}, "ground_state": {"method": "r²SCAN", "program": "dft", "energy_above_hull_meV_per_atom": 0, "magnetic_order": "none"}, "notes_on_the_results": {"notes": ["In μΩ cm, the resistivity is 1207 times the transport coupling, λ_tr, over the square of the plasma energy in eV, times 0.95 for how fully 300 K excites the phonons, and times 0.93 for the rest: the current favours the states that scatter least, and the bands change within kT of the Fermi level. The rise with temperature and the value at 77 K are by Ziman's formula, which at 77 K lay 10 to 80% above the full Boltzmann equation in our tests.", "The wire is a square one along c, the best of three directions at right angles, whose walls scatter every electron diffusely. Wires in other directions may differ: in our two tests on cubic metals, they gave up to 7% more in NiAl, and about twice as much in ReO₃.", "The mean free path isn't scaled to the converged plasma energy, and its convergence with the mesh for the Fermi surface wasn't checked. With an eighth of the points on the mesh for the Fermi surface, the resistivity comes out within 1%, and the wire's differs by under 1%. The full mesh's density of states is within 3% of the converged one. The phonons' own mesh wasn't refined. At q = (0, 0, 0.5), q = (0, 0.5, 0), q = (0, 0.5, 0.5), q = (0.5, 0, 0.5), q = (0.5, 0.5, 0) and q = (0.5, 0.5, 0.5) in the reciprocal axes of the cell that is given, where a distortion would double the primitive cell, the phonons are merely interpolated, so an instability there could be missed."]}, "run_times": {"this_property": ["r²SCAN single point, 2 runs (12 atoms): 9 s (60 k-points) and 25 s (540 k-points) on 4 vCPUs (Intel Xeon).", "r²SCAN relaxation (12 atoms, 240 k-points, 2 steps): 8 s on 16 vCPUs (Intel Xeon).", "r²SCAN DFPT electron–phonon coupling with its ground state, Boltzmann resistivity and Eliashberg equations (12 atoms, 324 k-points, 12-point q-mesh, 6,144-point fine k- and q-mesh): 30 min on 60 vCPUs (Intel Xeon).", "Together these used 30 vCPU-hours."]}}